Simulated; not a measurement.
{"formula": "CsTlGeOSe2", "space_group": "C2/m", "property": "Bader charges", "method": {"name": "r²SCAN+rVV10, with Bader's analysis of the density", "program": "our DFT code", "known_error": "In our tests on over 100 crystals, our DFT code's and VASP's mean charges of an element differed by 0.01 e in the median, and by about 0.3 e at most, in perchlorates, where our DFT code's match a calculation with all the electrons."}, "notes": ["Sites are numbered by element in the order of the structure's list, and are given only where an element's atoms differ by 0.05 e or more.", "A Bader charge is not an oxidation state: in a salt it's usually smaller, and in an alloy it also counts how the atoms share the space.", "Our own script averages the atoms' charges, and gives any maximum of the density on a bond between two like atoms of a non-metal or metalloid to those atoms.", "The values leave out spin–orbit coupling.", "The remaining notes are on the crystal's structure and ground state.", "The gap in r²SCAN+rVV10 is typically 20 to 30% too narrow, by our tests.", "With spin–orbit coupling a gap in r²SCAN+rVV10 is usually too narrow, so it needn't be nearer the real one than the gap without."], "values": {"mean_charges_e": {"Cs": 0.82, "Tl": 0.51, "Ge": 1.61, "O": -1.29, "Se": -0.83}, "charges_of_unlike_sites_e": {"Se1": -0.8, "Se2": -0.86}, "mean_basin_volumes_Å3": {"Cs": 38.0, "Tl": 32.4, "Ge": 12.5, "O": 17.2, "Se": 38.6}}, "structure": {"cell": {"a": 13.534, "b": 6.807, "c": 10.24, "beta": 131.32}, "sites": [["Cs", "4i", 0.104, 0, 0.8849], ["Tl", "4i", 0.2737, 0, 0.3779], ["Ge", "4i", 0.43, 0, 0.8292], ["O", "4g", 0, 0.3139, 0], ["Se", "4i", 0.2048, 0, 0.6217], ["Se", "4i", 0.462, 0, 0.2744]], "relaxed_in": "r²SCAN+rVV10", "starting_structure": "a calculated one from the Open Quantum Materials Database"}, "ground_state": {"method": "r²SCAN+rVV10", "program": "our DFT code", "energy_above_hull_meV_per_atom": 27, "magnetic_order": "none"}, "notes_on_the_results": {"notes": ["The remaining notes are on the crystal's structure and ground state.", "The crystal's relaxation began in space group P-1 with 12 atoms in the primitive cell, and ended within 0.03 Å of the higher symmetry of space group C2/m."]}, "run_times": {"this_property": ["Our DFT code, r²SCAN+rVV10 single point with Bader charges (12 atoms, 120 k-points): 11 s on 16 vCPUs (AMD EPYC)."]}}